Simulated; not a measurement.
{"formula": "ScNi3Al9", "space_group": "R32", "property": "electric field gradients and quadrupole couplings", "method": {"name": "r²SCAN", "program": "our DFT code", "known_error": "In our tests on 74 crystals, 83 quadrupole couplings of various elements lay typically 10% from the measured ones, and within 25% four times in five, though small ones can be far off."}, "notes": ["The gradients are for atoms at rest. Vzz is the tensor's principal value of largest size. A coupling is the size of eQVzz/h, for the isotope's tabulated quadrupole moment Q (Stone, IAEA, INDC(NDS)-0833, 2021). A site's number counts its element's sites in the structure's order.", "The gradient at Ni is less sure than the known error says. In our repeats of gradients over 0.3 × 10²¹ V/m² that passed our other checks, our DFT code's and VASP's sizes differed by over a quarter at 17 of 48 sites of Ni and 12 of 44 of Ir, against 4% of all others."], "caution": "Some of these results are doubtful; see the notes after them.", "values": {"sites": {"Sc": {"Vzz_1e21_V_per_m2": 0.38, "asymmetry": 0.0, "isotope": "45Sc", "quadrupole_coupling_size_MHz": 2.01, "highest_NQR_line_MHz": 0.43}, "Ni": {"Vzz_1e21_V_per_m2": 0.97, "asymmetry": 0.79, "isotope": "61Ni", "quadrupole_coupling_size_MHz": 3.79, "highest_NQR_line_MHz": 2.09}, "Al1": {"Vzz_1e21_V_per_m2": 0.53, "asymmetry": 0.0, "Vzz_axis": "along c", "isotope": "27Al", "quadrupole_coupling_size_MHz": 1.88, "highest_NQR_line_MHz": 0.563}, "Al2": {"Vzz_1e21_V_per_m2": 0.34, "asymmetry": 0.0, "Vzz_axis": "along c", "isotope": "27Al", "quadrupole_coupling_size_MHz": 1.2, "highest_NQR_line_MHz": 0.36}, "Al3": {"Vzz_1e21_V_per_m2": 1.58, "asymmetry": 0.0, "Vzz_axis": "along c", "isotope": "27Al", "quadrupole_coupling_size_MHz": 5.6, "highest_NQR_line_MHz": 1.68}, "Al4": {"Vzz_1e21_V_per_m2": -5.57, "asymmetry": 0.0, "Vzz_axis": "along c (towards a neighbouring Ni)", "isotope": "27Al", "quadrupole_coupling_size_MHz": 19.8, "highest_NQR_line_MHz": 5.93}, "Al5": {"Vzz_1e21_V_per_m2": 1.51, "asymmetry": 0.64, "Vzz_axis": "at right angles to c", "isotope": "27Al", "quadrupole_coupling_size_MHz": 5.36, "highest_NQR_line_MHz": 1.5}, "Al6": {"Vzz_1e21_V_per_m2": 3.4, "asymmetry": 0.05, "Vzz_axis": "along c", "isotope": "27Al", "quadrupole_coupling_size_MHz": 12.0, "highest_NQR_line_MHz": 3.61}}}, "structure": {"cell": {"a": 7.174, "c": 27.013}, "sites": [["Sc", "6c", 0, 0, 0.1669], ["Ni", "18f", 0, 0.6603, 0.4187], ["Al", "6c", 0, 0, 0.0532], ["Al", "6c", 0, 0, 0.2805], ["Al", "6c", 0, 0, 0.3888], ["Al", "9d", 0.6655, 0, 0], ["Al", "9e", 0.7856, 0, 0.5], ["Al", "18f", 0, 0.3334, 0.4355]], "relaxed_in": "r²SCAN", "starting_structure": "a guess, made by putting other elements into another crystal's structure, and relaxing or resizing it with learned potentials"}, "ground_state": {"method": "r²SCAN", "program": "our DFT code", "energy_above_hull_meV_per_atom": 0, "magnetic_order": "none"}, "notes_on_the_results": {"notes": ["By Löwdin's projections, Al3's p orbital along the axis of Vzz holds 0.70 electrons, and the two across it 0.79 each on average; Al4's p orbital along the axis of Vzz holds 0.89 electrons, and the two across it 0.59 each on average; Al6's p orbital along the axis of Vzz holds 0.65 electrons, and the two across it 0.84 each on average. These counts move charge from anions to cations, so they compare only between sites with like neighbours, and to about 0.03 electron. In our tests such counts followed large changes of a gradient, but not always those of about 10%.", "At Sc and Ni, a coarser mesh of k-points may change the gradient by up to a quarter, or by 0.04 × 10²¹ V/m² where it is small."]}, "run_times": {"this_property": ["Our DFT code, r²SCAN single point with electric field gradients, 2 runs (26 atoms): 16 s (196 k-points) and 19 s (245 k-points) on 16 vCPUs (AMD EPYC).", "Our DFT code, r²SCAN single point (26 atoms, 245 k-points): 27 s on 16 vCPUs (AMD EPYC).", "Together these used 17 vCPU-minutes."]}}